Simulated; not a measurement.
{"material": "Pt3In7", "space_group": "Im-3m (229)", "method": "Plane-wave PAW DFT in our DFT code, on a perfect, fully ordered crystal, which may really be disordered, or stable only at another pressure or temperature. The main method, r²SCAN, relaxed it at 0 K within its space group, and searched its primitive cell for a lower electronic or magnetic state. Its Fermi surface is in r²SCAN, PBEsol, LAK (the meta-GGA of Lebeda, Aschebrock and Kümmel), HSE06 and r²SCAN with spin–orbit coupling, all from that structure and any moments, with no further search. Spin–orbit coupling is left out unless it's named. The interpolated bands were cut into sheets at a row of energies, for a thermal mean at 295 K, and Chambers's formula was summed over the electrons' semiclassical orbits on them, without magnetic breakdown. Except in any section on phonons, the scattering isn't calculated. Every state is assumed to have either the same mean free path λ or the same relaxation time, whose size then cancels from the weak-field Hall coefficient. In r²SCAN, PBEsol, LAK, HSE06 and r²SCAN with spin–orbit coupling the sheets are the program's coarser ones, since the run with the usual ones failed. The Hall tensors for assumed scattering in r²SCAN, PBEsol, LAK, HSE06 and r²SCAN with spin–orbit coupling, at 295 K, and any bands' parts of them, come instead from further runs, in which our own code summed the weak-field limit of Chambers's formula over the sheets' triangles, with no orbits. Those sheets were cut at the usual accuracy, though in r²SCAN, PBEsol, LAK, HSE06 and r²SCAN with spin–orbit coupling without the program's optional refinement.", "definitions": "The Hall tensor R is that of E = (R B) × J, and is negative for electrons. Its mean is a third of its trace. The Hall density is 1/|eR|, from that mean, and counts the carriers only for a single round pocket. ρλ is the resistivity times an equal path, and its mean is that of the mean conductivity. The Hall mobility is the size of the mean R over the mean resistivity, so in an anisotropic metal it mixes directions. It's left out where the anisotropy is extreme, or puts it above the mobility for every choice of axes. The ballistic conductance is per area of the named plane. x lies along a, y in the plane of a and b, and z at right angles to both.", "tests": "Our tests, as shares of a Hall tensor's largest component (or of 0.5e-10 m³/C, if that is more), for assumed scattering: in the main method, finer meshes and sheets moved about 4,000 metals' tensors at 0 K by a median 0.3%, about one in 100 by over 10%, and the worst by 56%. Our own sum over the triangles stands in for the orbits where the usual sheets failed, where ρλ differs over tenfold between directions, or where the tensors at 0 and 295 K lie very far apart. In PBEsol, VASP with BoltzTraP2 repeated 131 cells of up to 8 atoms within a median 2.5% for equal paths and 5% for equal times, though a tenth were over about 20% off, and the worst 73%. The finer settings moved the mean transverse magnetoresistance at 100 T nm by a median 0.3% of itself and up to 20%, where it's over 0.001%. HSE06's k-mesh is twice as coarse as the others', and neither it nor the phonons' meshes were tested.", "lab_check": "Our Hall coefficients missed their lab check, which was fixed beforehand for equal paths. In 15 nonmagnetic compounds at room temperature, two of them silicides and none an aluminide, the main method's differed from the measured ones by a median 59%, with one sign wrong, and 5 of 14 elements' signs were wrong too. For equal times the compounds' differed by 57%, with no sign wrong. With the phonons' own scattering they differed by 39%, with no sign wrong, in the 14 that gave a value. Most of the measurements are of films or were read off figures, and three doubtful ones were left out. Other studies of three of our worst misses, which we looked for only afterwards, differ from those used by up to tenfold and lie nearer to ours, so these figures may overstate our errors up to twofold.", "series": ["The In–Pt system: Hall coefficients"], "doubts": ["Some of these results are doubtful; see the notes after them."], "with_the_phonons'_scattering": "Its phonons weren't calculated, so its stability is unchecked too.", "Hall_coefficient_at_295_K_for_assumed_scattering_1e-10_m3_C": {"r²SCAN": {"equal_mean_free_paths": 2.48, "equal_relaxation_times": -1.13}, "PBEsol": {"equal_mean_free_paths": 2.7, "equal_relaxation_times": -0.641}, "LAK": {"equal_mean_free_paths": 2.45, "equal_relaxation_times": -0.837}, "HSE06": {"equal_mean_free_paths": 2.44, "equal_relaxation_times": -1.37}, "r²SCAN with spin–orbit coupling": {"equal_mean_free_paths": 2.3, "equal_relaxation_times": -0.628}}, "its_mean_for_equal_paths": {"sign": "All 5 methods with a value have it positive, though they share that assumption.", "range_across_methods_1e-10_m3_C": 0.4, "as_percent_of_their_mean_size": 16.0, "equal_times_give_the_opposite_sign_in": ["r²SCAN", "PBEsol", "LAK", "HSE06", "r²SCAN with spin–orbit coupling"]}, "by_band_in_r²SCAN_for_equal_paths": {"about": "The bands near the Fermi level, upwards in energy, but for those with next to no part. Two that a screw axis sticks together on a face of the zone count as one.", "bands": [{"percent_of_the_conductivity": 4.9, "part_of_the_mean_Hall_coefficient_1e-10_m3_C": 2.31}, {"percent_of_the_conductivity": 18.6, "part_of_the_mean_Hall_coefficient_1e-10_m3_C": 2.21}, {"percent_of_the_conductivity": 24.3, "part_of_the_mean_Hall_coefficient_1e-10_m3_C": 2.35}, {"percent_of_the_conductivity": 33.8, "part_of_the_mean_Hall_coefficient_1e-10_m3_C": -0.998}, {"percent_of_the_conductivity": 18.4, "part_of_the_mean_Hall_coefficient_1e-10_m3_C": -3.39}]}, "magnetoresistance": {"about": "The rise of the resistivity in a field, in % and to no finer than 0.001, for equal paths. It depends only on the field times the path. A mean is over fields and currents along x, y and z. These values have no lab check.", "transverse_mean": {"r²SCAN": {"100 T nm": 4.3, "1000 T nm": 69.0}, "PBEsol": {"100 T nm": 4.3, "1000 T nm": 70.0}, "LAK": {"100 T nm": 4.2, "1000 T nm": 68.0}, "HSE06": {"100 T nm": 4.3, "1000 T nm": 70.0}, "r²SCAN with spin–orbit coupling": {"100 T nm": 3.9, "1000 T nm": 65.0}}, "longitudinal_mean": {"r²SCAN": {"100 T nm": 2.7, "1000 T nm": 39.0}, "PBEsol": {"100 T nm": 2.8, "1000 T nm": 38.0}, "LAK": {"100 T nm": 2.6, "1000 T nm": 38.0}, "HSE06": {"100 T nm": 2.7, "1000 T nm": 39.0}, "r²SCAN with spin–orbit coupling": {"100 T nm": 2.2, "1000 T nm": 34.0}}}, "Fermi_surface": {"r²SCAN": {"rho_lambda_1e-16_ohm_m2": 21.0, "mean_speed_1e5_m_s": 9.39, "ballistic_conductance_1e15_S_m2": {"(001)": 0.376, "(110)": 0.348, "(111)": 0.353}}, "PBEsol": {"rho_lambda_1e-16_ohm_m2": 20.5, "mean_speed_1e5_m_s": 8.95, "ballistic_conductance_1e15_S_m2": {"(001)": 0.385, "(110)": 0.357, "(111)": 0.362}}, "LAK": {"rho_lambda_1e-16_ohm_m2": 21.4, "mean_speed_1e5_m_s": 9.33, "ballistic_conductance_1e15_S_m2": {"(001)": 0.369, "(110)": 0.341, "(111)": 0.346}}, "HSE06": {"rho_lambda_1e-16_ohm_m2": 21.1, "mean_speed_1e5_m_s": 10.6, "ballistic_conductance_1e15_S_m2": {"(001)": 0.375, "(110)": 0.345, "(111)": 0.351}}, "r²SCAN with spin–orbit coupling": {"rho_lambda_1e-16_ohm_m2": 21.9, "mean_speed_1e5_m_s": 8.63, "ballistic_conductance_1e15_S_m2": {"(001)": 0.356, "(110)": 0.336, "(111)": 0.338}}}, "at_0_K": {"Hall_coefficient_1e-10_m3_C": {"r²SCAN": {"equal_mean_free_paths": 2.5, "equal_relaxation_times": -1.18}}, "largest_change_of_a_component_with_finer_meshes_and_sheets_in_r²SCAN": {"equal_mean_free_paths": {"1e-10_m3_C": 0.005, "percent_of_the_largest_component": 0.2}, "equal_relaxation_times": {"1e-10_m3_C": 0.004, "percent_of_the_largest_component": 0.4}}}, "copper_calculated_likewise": {"Hall_coefficient_at_295_K_1e-10_m3_C": {"with_the_phonons'_scattering": {"r²SCAN": -0.399, "PBEsol": -0.389, "RPBE": -0.477}, "equal_mean_free_paths": {"r²SCAN": -0.357, "PBEsol": -0.358, "LAK": -0.35, "HSE06": -0.375}, "equal_relaxation_times": {"r²SCAN": -0.452, "PBEsol": -0.453, "LAK": -0.444, "HSE06": -0.472}}, "transverse_magnetoresistance_at_100_T_nm_percent": {"r²SCAN": 0.027, "PBEsol": 0.027, "LAK": 0.027, "HSE06": 0.028}}, "structure_in_r²SCAN": {"conventional_cell": {"lengths_A": [9.5039, 9.5039, 9.5039], "angles_deg": [90.0, 90.0, 90.0]}, "primitive_vectors_A": [[-4.7519, 4.7519, 4.7519], [4.7519, -4.7519, 4.7519], [4.7519, 4.7519, -4.7519]], "fractional_sites": [["Pt", 0.0, 0.3452, 0.3452], ["Pt", 0.0, 0.6548, 0.6548], ["Pt", 0.3452, 0.0, 0.3452], ["Pt", 0.6548, 0.0, 0.6548], ["Pt", 0.3452, 0.3452, 0.0], ["Pt", 0.6548, 0.6548, 0.0], ["In", 0.5, 0.75, 0.25], ["In", 0.5, 0.25, 0.75], ["In", 0.25, 0.5, 0.75], ["In", 0.75, 0.5, 0.25], ["In", 0.75, 0.25, 0.5], ["In", 0.25, 0.75, 0.5], ["In", 0.3255, 0.3255, 0.3255], ["In", 0.0, 0.0, 0.6745], ["In", 0.0, 0.6745, 0.0], ["In", 0.6745, 0.0, 0.0], ["In", 0.0, 0.0, 0.3255], ["In", 0.6745, 0.6745, 0.6745], ["In", 0.0, 0.3255, 0.0], ["In", 0.3255, 0.0, 0.0]]}, "notes_on_the_results": {"doubts": ["In HSE06 the program warned of a possible lower state, with a gap or unpaired spins, though true metals can get that warning too. None was searched for.", "The mean Hall coefficient's sign depends on the scattering: r²SCAN's for equal paths is the opposite of that for equal times, and so may be wrong.", "In r²SCAN its bands' parts of the mean Hall coefficient for equal paths nearly cancel, so unequal scattering could change even its sign."]}, "run_times": ["r²SCAN relaxation of the crystal, with a search for lower electronic states, in our DFT code (20 atoms): 201 s on 32 vCPUs (AMD EPYC 9755).", "r²SCAN Fermi sheets at 295 K, with their orbits in a magnetic field, in our DFT code, in which at least one calculation stopped for want of memory: 71 s on 16 vCPUs (AMD EPYC).", "r²SCAN Fermi sheets at 295 K, with their orbits in a magnetic field, in our DFT code (20 atoms): 292 s on 16 vCPUs (AMD EPYC 9755).", "r²SCAN Fermi sheets at 0 K, with their orbits in a magnetic field, in our DFT code, 2 runs (20 atoms): 35 to 279 s each on 16 vCPUs (AMD EPYC 9R45, Intel Xeon).", "PBEsol Fermi sheets at 295 K, with their orbits in a magnetic field, in our DFT code, in which at least one calculation stopped for want of memory: 55 s on 16 vCPUs (AMD EPYC).", "PBEsol Fermi sheets at 295 K, with their orbits in a magnetic field, in our DFT code (20 atoms): 71 s on 16 vCPUs (AMD EPYC).", "LAK Fermi sheets at 295 K, with their orbits in a magnetic field, in our DFT code, in which at least one calculation stopped for want of memory: 125 s on 16 vCPUs (Intel Xeon).", "LAK Fermi sheets at 295 K, with their orbits in a magnetic field, in our DFT code (20 atoms): 69 s on 16 vCPUs (AMD EPYC).", "HSE06 Fermi sheets at 295 K, with their orbits in a magnetic field, in our DFT code, in which at least one calculation stopped for want of memory: 123 s on 16 vCPUs (AMD EPYC).", "HSE06 Fermi sheets at 295 K, with their orbits in a magnetic field, in our DFT code (20 atoms): 138 s on 16 vCPUs (Intel Xeon).", "r²SCAN with spin–orbit coupling Fermi sheets at 295 K, with their orbits in a magnetic field, in our DFT code, in which at least one calculation stopped for want of memory: 765 s on 16 vCPUs (Intel Xeon).", "r²SCAN with spin–orbit coupling Fermi sheets at 295 K, with their orbits in a magnetic field, in our DFT code (20 atoms): 146 s on 16 vCPUs (AMD EPYC).", "r²SCAN Fermi sheets at 295 K, for the sum over their triangles, in our DFT code (20 atoms): 49 s on 16 vCPUs (AMD EPYC).", "PBEsol Fermi sheets at 295 K, for the sum over their triangles, in our DFT code (20 atoms): 67 s on 16 vCPUs (Intel Xeon).", "LAK Fermi sheets at 295 K, for the sum over their triangles, in our DFT code (20 atoms): 194 s on 16 vCPUs (Intel Xeon).", "HSE06 Fermi sheets at 295 K, for the sum over their triangles, in our DFT code (20 atoms): 183 s on 16 vCPUs (Intel Xeon).", "r²SCAN with spin–orbit coupling Fermi sheets at 295 K, for the sum over their triangles, in our DFT code, in which at least one calculation stopped for want of memory: 212 s on 16 vCPUs (Intel Xeon).", "r²SCAN with spin–orbit coupling Fermi sheets at 295 K, for the sum over their triangles, in our DFT code (20 atoms): 86 s on 32 vCPUs (AMD EPYC)."]}